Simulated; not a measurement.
{"formula": "BiMgMnO6", "space_group": "P-1", "property": "band gap and magnetic moments under pressure", "method": {"name": "r²SCAN, from cells of slightly less and more volume with the shape and atoms relaxed, at 0 K", "program": "dft", "known_error": "In our tests of r²SCAN on nine mostly stiff crystals without moments, the gap's dE/d ln V was on average 1.0 eV from the measured one and its dE/dP 7 meV per GPa, though a soft crystal's error per GPa can be many times that, and those tests say nothing of a magnet's slopes."}, "notes": ["The slopes leave out spin–orbit coupling, which can change them.", "The remaining notes are on the crystal's structure and ground state.", "r²SCAN can choose the wrong magnetic order, or give one to a crystal that really has none."], "caution": "The crystal's structure or ground state is in some doubt; see the notes after the results.", "structure": {"cell": {"a": 5.194, "b": 9.063, "c": 9.821, "alpha": 65.13, "beta": 75.72, "gamma": 89.09}, "sites": [["Bi", "2i", 0.1127, 0.4565, 0.7543], ["Bi", "2i", 0.3759, 0.0381, 0.2532], ["Mg", "1a", 0, 0, 0], ["Mg", "1e", 0.5, 0.5, 0], ["Mg", "2i", 0.251, 0.2502, 0.5015], ["Mn", "2i", 0.1382, 0.789, 0.7493], ["Mn", "2i", 0.3726, 0.7112, 0.2508], ["O", "2i", 0.0139, 0.6978, 0.6369], ["O", "2i", 0.0151, 0.6535, 0.37], ["O", "2i", 0.0363, 0.9998, 0.6207], ["O", "2i", 0.2143, 0.8918, 0.8646], ["O", "2i", 0.2275, 0.5831, 0.8687], ["O", "2i", 0.23, 0.2674, 0.1237], ["O", "2i", 0.267, 0.235, 0.8789], ["O", "2i", 0.2785, 0.9163, 0.1303], ["O", "2i", 0.2907, 0.6129, 0.1307], ["O", "2i", 0.4685, 0.8004, 0.3724], ["O", "2i", 0.4735, 0.5026, 0.3807], ["O", "2i", 0.4894, 0.8458, 0.6296]], "relaxed_in": "r²SCAN", "starting_structure": "a calculated one from the Alexandria database"}, "values": {"gap_slope_with_pressure_meV_per_GPa": 8.7, "gap_slope_with_log_volume_eV": -1.03, "least_direct_gap_slope_with_log_volume_eV": -1.24, "log_moment_slope_with_log_volume": 0.17, "hydrostatic_bulk_modulus_GPa": 119}, "ground_state": {"method": "r²SCAN", "program": "dft", "energy_above_hull_meV_per_atom": 193, "band_gap_eV": 0.27, "band_gap_with_spin_orbit_eV": 0.27, "magnetic_order": "ferrimagnetic"}, "notes_on_the_results": {"notes": ["With 1% less and more volume (steps of 0.01 in ln V), and the shape and atoms relaxed, in the same magnetic order, the pressure changes by +1.23 and −1.16 GPa, which is a bulk modulus of 119 GPa. Each 1% of volume changes a by 0.17%, b by 0.17% and c by 0.49%, and the angles too.", "The r²SCAN gap changes by +9 meV when squeezed and by −11 meV when stretched, so dE/d ln V is −1.03 eV and dE/dP is 8.7 meV per GPa.", "The least direct gap changes by +11 meV when squeezed and by −13 meV when stretched, so its dE/d ln V is −1.24 eV and its dE/dP is 10.4 meV per GPa.", "The integral of the spin density's size, which is 0.45 μB per atom, changes by −0.18% when squeezed and by +0.17% when stretched, so d ln m/d ln V is 0.17. The net moment doesn't change.", "The remaining notes are on the crystal's structure and ground state.", "The crystal's relaxation began in space group P-31c with 18 atoms in the primitive cell, and didn't keep that symmetry.", "Against the structure on which the magnetic orders were first compared, the lowest one's relaxation strains the crystal by up to 3.4% and shifts atoms by up to 0.14 Å.", "The ground state's band edges weren't searched for again with spin–orbit coupling, so its gap with that may be too wide.", "Without a U, the gap in r²SCAN of a compound with moments on an open d shell can be several times too narrow."]}, "run_times": {"this_property": ["r²SCAN relaxation in a fixed cell, 11 runs (36 atoms, 112 k-points, spin-polarised): from 48 s (1 step) to 10 min (8 steps) on 16 vCPUs, summing to 47 min.", "r²SCAN single point with band energies, 3 runs (36 atoms, 112 k-points, spin-polarised): from 76 s to 1.8 min (both of those: bands at 200 k-points) on 16 vCPUs (AMD EPYC), summing to 4.8 min.", "Together these used 14 vCPU-hours."]}}